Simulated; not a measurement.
{"material": "HfO2 with Yb on 18.8% of the cation sites and compensating vacancies on 4.69% of the O sites, stress-free", "series": ["HfO2 with 6 X on cation sites and 3 anion vacancies, in a cell of 32 formula units, stress-free: the element X changes", "Fluorite oxides with 6 Yb on cation sites and 3 anion vacancies, in a cell of 32 formula units, stress-free: the host changes", "HfO2 with 2n Yb on cation sites and n anion vacancies, in a cell of 32 formula units, stress-free: the number n changes"], "method": "Plane-wave PAW DFT in our DFT code, with static nuclei, in a neutral periodic cell of 32 formula units, Hf26Yb6O61. Structures were searched with the learned potential PET-MAD, which also proposed the steps, and relaxed on r²SCAN+rVV10's forces at the k-point (¼, ¼, ¼). Values in r²SCAN, PBEsol and LDA are each relaxed again in that functional, on its own lattice, and HSE06's are single points on the r²SCAN+rVV10 structures. Energies, gaps and charges are taken on four k-points that include Γ, after a search for lower electronic states, which also tries spin in the main method, and in the others if the gap is narrow. A gap is between the last filled and the first empty level there, a defect's included. The smooth cutoff is centred at 570 eV, or 510 eV in HSE06. The cell's edges are free and its angles held. The polar phase's long axis is a, its polar and spacer layers alternate along b, and its polar axis is c. Space groups are those of the pure oxides. The starting state was tested for a plateau by relaxing its atoms further, towards 0.001 eV/Å, and then its cell if they moved, and any fall of over 0.5 meV per formula unit was kept. The reversed states and any minimum on a route weren't tested so. The cations are in one fixed quasi-random arrangement. The 4f shell of Yb is held in the core. Coordinations are Hoppe's effective ones, with their weighted bond lengths. The dopants' and vacancies' sites aren't searched again in the reversed state, so it can differ in energy. Uniform reversal is a climbing elastic band on which the rows of anions along c are held in step, as is the ions' net shift along a and b. The atoms are otherwise free. A barrier is its top over the starting state. That top wasn't tested for a second unstable direction, so a lower way may lie beside it. The polarisation is half the charge that a reversal moves along c, by Berry phases. Those phases, and the images' and the reversed state's energies, are at (¼, ¼, ¼). The steepest slope is the field along c at which the band's own path would run downhill throughout. Nothing is relaxed in a field, so it only estimates the intrinsic coercive field. Real films switch by nuclei and moving walls, at lower fields.", "known_errors": ["The checks against measurements give mean differences, for r²SCAN+rVV10 unless another method is named. Our marks were set beforehand. A value's is in brackets, and changes between compositions or stresses have to be within 50% of their size, with 80% going the right way.", "The polarisation by the tetragonal route, against spontaneous ones inferred from Y-doped HfO2 films: 12% off on 3 values (mark 20%). This met our marks.", "That polarisation, against √3 times the remanent one of (111) HfO2 films with Ce, Y or Zr: 2.1 times as large on 5 values (mark 20%); the changes are 46% off; 2 of 2 go the right way. This missed our marks. A remanent value counts only the part of a film that is polar and switches.", "The steepest slope of a uniform reversal's energy against its polarisation, on the route where it's least, against the coercive fields along c of (111) HfO2 films with Ce, Y or Zr: 7.7 times as large on 5 values (mark 50%). This missed our marks. Films switch by nuclei and moving walls.", "Barriers have no measured values. Other dopants weren't checked, nor the effects of vacancies or strain.", "VASP's r²SCAN+rVV10 differs by 4% on 22 barriers (of 74 meV per formula unit on average).", "In undoped crystals, on 24 barriers (of 106 meV per formula unit on average), the differences from the RPA are 5% for r²SCAN+rVV10, 7% for r²SCAN, 5% for PBEsol, 9% for LDA and 12% for HSE06.", "The free path is searched twice, the second time harder, and the lower sound one is kept. ", "Our DFT code warns that the Berry phases' mesh is coarse, but 2×2×4 k-points changed 15 polarisations by 0.3% at most.", "Another quasi-random arrangement of the dopants changed 48 uniform barriers by 11% on average, and 37 meV per formula unit at most."], "doubts": ["Some of these results are doubtful; see the notes after them."], "starting_state": {"r²SCAN+rVV10": {"a_b_c_A": [5.197, 5.073, 5.12], "volume_per_cation_site_A3": 33.74, "by_element": {"Yb": {"coordination": 6.8, "bond_A": 2.258, "bader_charge_e": 2.21}, "Hf": {"coordination": 6.5, "bond_A": 2.126, "bader_charge_e": 2.72}, "O": {"coordination": 3.4, "bond_A": 2.145, "bader_charge_e": -1.38}}, "mean_anion_shifts_from_fluorite_A": {"tetragonal_along_a": 0.241, "polar_along_c": 0.171, "antipolar_along_c": 0.163}}, "gap_eV": {"r²SCAN+rVV10": 4.53, "HSE06": 5.66}}, "uniform_reversal": {"by the tetragonal structure": {"motion": "The threefold oxygens go back through their fluorite sites, and the same layers end polar.", "no_band_to_a_reversed_state": "In r²SCAN+rVV10 the reversed state relaxed to a structure nearer to the cubic phase. It ended 0.34 Å rms from the pure cubic phase, with 5 atoms over 0.7 Å from its sites, and 17% of the way to the monoclinic phase.", "r²SCAN+rVV10": {"tetragonal_minimum": "a distorted one, in which only 31% of the Hf and Zr that could have eight bonds keep them", "anions'_mean_travel_against_the_cations_A": 0.2, "effective_charge_of_an_anion_over_that_travel_e": -2.0, "images": {"charge_switched_uC_per_cm2": [0.0, 5.2, 13.4, 20.3, 28.0, 32.7, 36.2], "energy_meV_per_formula_unit": [0.0, 9.7, 19.8, 8.6, -9.0, -26.0, -42.7], "largest_force_left_eV_per_A": 0.06}}, "top": {"r²SCAN+rVV10": {"a_b_c_A": [5.153, 5.089, 5.105], "volume_per_cation_site_A3": 33.47, "by_element": {"Yb": {"coordination": 7.0, "bond_A": 2.261, "bader_charge_e": 2.22}, "Hf": {"coordination": 6.6, "bond_A": 2.135, "bader_charge_e": 2.73}, "O": {"coordination": 3.5, "bond_A": 2.155, "bader_charge_e": -1.38}}, "mean_anion_shifts_from_fluorite_A": {"tetragonal_along_a": 0.175, "polar_along_c": 0.087, "antipolar_along_c": 0.084}}, "gap_eV": {"r²SCAN+rVV10": 4.59, "HSE06": 5.74}}}, "with the layers changing roles": {"motion": "The spacer layers turn polar as the polar ones turn into spacers. Halfway is the Pbcn structure, or the tetragonal one where the antipolar shift vanishes.", "no_band_to_a_reversed_state": "In r²SCAN+rVV10 the reversed state relaxed to a structure nearer to the cubic phase. It ended 0.34 Å rms from the pure cubic phase, with 4 atoms over 0.7 Å from its sites, and 19% of the way to the monoclinic phase."}, "across the cation planes": {"motion": "The threefold oxygens go on through a plane of cations, by the Pbcm structure. That moves charge the opposite way to the other two routes.", "no_band_to_a_reversed_state": "In r²SCAN+rVV10 the reversed state relaxed to a structure nearer to the cubic phase. It ended 0.39 Å rms from the pure cubic phase, with 8 atoms over 0.7 Å from its sites, and 24% of the way to the antipolar phase."}}, "notes_on_the_results": {"doubts": ["The cell that is listed as the polar phase is strongly distorted, and lies 39% of the way to the tetragonal phase. The other energies count from it.", "Of two searches for the stress-free polar phase, before any neutral vacancy was added, the less distorted cell was kept, which lay 39% of the way to another phase or variant. The other, at 45%, was 20 meV per formula unit lower in r²SCAN+rVV10.", "In LDA, the polar phase relaxed to a structure nearer to the cubic phase. It ended 0.35 Å rms from the pure cubic phase, with 6 atoms over 0.7 Å from its sites, and 16% of the way to the polar phase."]}, "run_times": ["tighter r²SCAN+rVV10 relaxations of the phases in our DFT code, 12 runs (93 atoms): 62 to 140 s each on 8 vCPUs (AMD EPYC, Intel Xeon).", "one route's r²SCAN+rVV10 relaxations and elastic bands in our DFT code, with starts and steps from PET-MAD, 3 runs (93 atoms): 727 to 1,689 s each on 8 vCPUs (AMD EPYC).", "r²SCAN+rVV10 single points in our DFT code, with a search for lower electronic states and Bader charges (93 atoms): 863 s on 16 vCPUs (AMD EPYC).", "the phases, bands and saddle relaxed again in r²SCAN, in our DFT code, with steps from PET-MAD (93 atoms): 321 s on 8 vCPUs (AMD EPYC).", "tighter r²SCAN relaxations of the phases in our DFT code (93 atoms): 465 s on 8 vCPUs (AMD EPYC).", "r²SCAN single points in our DFT code, with a search for lower electronic states (93 atoms): 308 s on 16 vCPUs (AMD EPYC).", "the phases, bands and saddle relaxed again in PBEsol, in our DFT code, with steps from PET-MAD (93 atoms): 225 s on 8 vCPUs (AMD EPYC).", "tighter PBEsol relaxations of the phases in our DFT code (93 atoms): 384 s on 8 vCPUs (AMD EPYC).", "PBEsol single points in our DFT code, with a search for lower electronic states (93 atoms): 138 s on 16 vCPUs (AMD EPYC).", "the phases, bands and saddle relaxed again in LDA, in our DFT code, with steps from PET-MAD (93 atoms): 419 s on 8 vCPUs (AMD EPYC).", "tighter LDA relaxations of the phases in our DFT code (93 atoms): 167 s on 8 vCPUs (Intel Xeon).", "LDA single points in our DFT code, with a search for lower electronic states (93 atoms): 135 s on 16 vCPUs (AMD EPYC).", "HSE06 single points in our DFT code, with a search for lower electronic states (93 atoms): 56 s on one H200.", "r²SCAN+rVV10 single points in our DFT code, with a search for lower electronic states and Berry phases (93 atoms): 246 s on 16 vCPUs (AMD EPYC).", "r²SCAN+rVV10 single points in our DFT code, with a search for lower electronic states, 2 runs (93 atoms): 153 to 157 s each on 16 vCPUs (AMD EPYC)."]}